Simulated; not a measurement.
{"formula": "Pb3Fe2(PO4)4", "space_group": "P2_1/c", "property": "magnetocrystalline anisotropy and orbital moments", "method": {"name": "r²SCAN with spin–orbit coupling, in the projected form, by second variation, without the spins' canting", "program": "dft", "known_error": "On insulators with first-row d³ or high-spin d⁵ ions in our tests, it missed the measured anisotropy by up to 0.35 meV per magnetic atom. On eight of those in the DFT code, second variation missed by up to 0.13 meV, which was half of that crystal's measured value, and gave the wrong sign for one with a tiny anisotropy. r²SCAN has no unique form for spins that can tilt. On 60 random magnets with small cells, in the DFT code but with older PAW data and coarser k-meshes, the spin–orbit part in its multicollinear form, which we trust less, differed from the projected form's by a median of 21%, and had the other sign for 6."}, "notes": ["The anisotropy is for 0 K, and includes the dipolar energy. We haven't tested the orbital moments against measurements.", "An element's sites are numbered as they come in the structure.", "The remaining notes are on the crystal's structure and ground state.", "In our tests on oxides, the gap in r²SCAN with a U missed measured ones by 0.5 eV on average, and was about as often too wide as too narrow.", "r²SCAN+U can choose the wrong magnetic order, or give one to a crystal that really has none."], "caution": "Some of these results are doubtful; see the notes after them.", "structure": {"cell": {"a": 9.033, "b": 9.1, "c": 9.358, "beta": 116.87}, "sites": [["Pb", "2a", 0, 0, 0], ["Pb", "4e", 0.3011, 0.208, 0.5326], ["Fe", "4e", 0.2462, 0.6327, 0.2428], ["P", "4e", 0.0191, 0.6375, 0.8437], ["P", "4e", 0.4258, 0.5886, 0.6394], ["O", "4e", 0.0789, 0.0034, 0.756], ["O", "4e", 0.0911, 0.7062, 0.7367], ["O", "4e", 0.0984, 0.2537, 0.1325], ["O", "4e", 0.1575, 0.5893, 0.0063], ["O", "4e", 0.3133, 0.0422, 0.1257], ["O", "4e", 0.389, 0.0469, 0.758], ["O", "4e", 0.3955, 0.6477, 0.4765], ["O", "4e", 0.4053, 0.7146, 0.7399]], "relaxed_in": "r²SCAN+U (U = 2.5 eV on Fe)", "starting_structure": "a measured one from the Crystallography Open Database"}, "values": {"anisotropy_constant_MJ_per_m3": 0.029, "anisotropy_energy_meV_per_magnetic_atom": 0.031, "easy_axis": "[0.26 0 1]", "hard_axis": "[1 0 0.22]", "direction_is_clear_of_the_known_error": false, "orbital_moments_μB": {"spins along [0.26 0 1]": {"Fe": 0.014}, "spins along b": {"Fe": 0.014}}}, "ground_state": {"method": "r²SCAN+U", "program": "dft", "energy_above_hull_meV_per_atom": 0, "magnetic_order": "antiferromagnetic"}, "notes_on_the_results": {"notes": ["In the calculated order, spins are parallel out to 5.14 Å, and opposed in all of the Fe–Fe pairs at 5.29 Å and in all at 5.48 Å. The real crystal's pattern can be another.", "Spin–orbit coupling is added to the collinear state by second variation. In r²SCAN the spin moments within atomic spheres are Fe ±3.99, O1 ±0.07, O2 ±0.08, O4 ±0.08, O6 ±0.05, O7 ±0.08, O8 ±0.07 μB. This calculation leaves out the U, so its moments and gap differ from the ground state's. Without spin–orbit coupling, and on a rough k-mesh, the gap is about 2.2 eV.", "The easiest direction comes out as [0.26 0 1]. Spins along b cost 0.0308 meV per magnetic atom more, and along [1 0 0.22], the hardest, 0.0711. The barrier between the first two is K = 0.0288 MJ/m³. K is less than semilocal functionals usually miss by in an insulator, so which direction is easier isn't settled.", "In meV per magnetic atom, the energy along b less that along [0.26 0 1] is made of +0.0099 from spin–orbit coupling in second variation and +0.0210 from the dipolar fields between the atoms (without a sample's shape). Half the change in each element's spin–orbit energy is Pb +0.0012, Fe +0.0055, P +0.0015, O +0.0019. That splits what two elements cause together equally between them, and would add up to the first part if second order were exact.", "Orbital moments are means over a site's atoms, projected on orthogonalised (Löwdin) atomic orbitals, in second variation, and positive where parallel to the atom's spin.", "The dipolar part is summed over the spin density of the run without spin–orbit coupling. It leaves out each atom's field on itself, taking an atom to be all the points that lie nearest to it. With touching spheres as the atoms, it would be +0.0221 meV per magnetic atom, in place of +0.0210.", "In its projected form, r²SCAN sees the spin density only along the direction that is being tested, so a tilt of the spins away from that direction has no exchange field. Symmetry lets the spins cant when they lie along some of these directions. The projected form leaves out the energy of that canting, which can exceed the whole anisotropy, and reverse its sign. Second variation in the multicollinear form, which includes canting but can also give an ion a false anisotropy, above all one of spin ½, would make the whole energy along b less that along [0.26 0 1] +0.045 meV per magnetic atom, in place of +0.031.", "The finest k-mesh has 160 points, with a smearing of 0.05 eV. The directions are compared by their free energies at that smearing. The PAW data and the cutoff, of 594 eV, are the defaults of the DFT code."]}, "run_times": {"this_property": ["r²SCAN single point (50 atoms, 20 k-points, spin-polarised): 46 s on 8 vCPUs (Intel Xeon).", "NumPy and SciPy, dipolar sum over the spin density: 46 s on 8 vCPUs (Intel Xeon).", "r²SCAN single point with force-theorem magnetic anisotropy, continued from the converged state, 3 runs (50 atoms, 20 k-points, spin-polarised): from 2.2 min to 9.6 min (160-point k-mesh for the non-self-consistent bands) on 8 vCPUs (Intel Xeon), summing to 19 min.", "Together these used 2.8 vCPU-hours."]}}